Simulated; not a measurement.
{"formula": "Sr4PS2", "space_group": "Cmcm", "property": "orbital make-up of the electronic states", "method": {"name": "r²SCAN+rVV10, with Löwdin's projections of the states", "program": "our DFT code", "known_error": "In our tests on 61 crystals, our DFT code and VASP agreed within 0.05 eV on a centre and 1 point on a share nine times in ten, but another choice of orbitals often changes a share by 10 to 60% of itself, and typically moves a centre by 0.1 eV, or by 0.3 for an early metal's d and 0.7 for a metal's p."}, "notes": ["Our DFT code projects the states on free atoms' orbitals, made orthogonal by Löwdin's method, and our own script averages over energy, so counts and shares are approximate.", "A shell's centre is the mean energy of the middle 80% of its filled states, over all its element's atoms, and its marks are the means around their 10% and 90% points. Its count includes its share of the bonds, so a formally empty shell has one too.", "Energies are from the valence-band top, and states are counted down to −17 eV. A shell may have gaps between its marks, so its centre is a mean and needn't be a level. Weight in a distant band can pull a mark far out, and the centre too.", "The shares of the highest filled and the lowest empty state are means over any states that are degenerate with them. Those within 0.3 eV can differ, since a flatter band nearby can outweigh that state.", "The rest of the states lies in shells that aren't named, such as most elements' outer s, or in no orbital, as between the atoms. Most metals' empty p shells aren't projected on, so their neighbours' counts and shares take in part of that weight.", "The empty d shell of Sr is projected on for the shares, and not for the counts.", "The d shell of Sr is wide enough to take in part of the neighbours' states, so its weight in the filled states can be too high.", "The remaining notes are on the crystal's structure and ground state.", "r²SCAN+rVV10 can choose the wrong magnetic order, or give one to a crystal that really has none."], "values": {"filled_shells": {"P 3p": {"electrons_per_atom": 4.9, "centre_eV": -1.99, "lower_mark_eV": -2.4, "upper_mark_eV": -1.5}, "S 3p": {"electrons_per_atom": 5.4, "centre_eV": -3.89, "lower_mark_eV": -4.5, "upper_mark_eV": -3.3}}, "shares_within_0.3_eV_of_the_valence_band_top_percent": {"Sr 4d": 64, "P 3p": 5, "S 3p": 4, "the rest": 27}, "shares_within_0.3_eV_of_the_conduction_band_bottom_percent": {"Sr 4d": 87, "P 3p": 2, "S 3p": 1, "the rest": 10}, "shares_of_the_highest_filled_state_percent": {"Sr 4d": 58, "P 3p": 10, "S 3p": 5, "the rest": 27}, "shares_of_the_lowest_empty_state_percent": {"Sr 4d": 86, "the rest": 13}}, "structure": {"cell": {"a": 4.267, "b": 13.868, "c": 14.232}, "sites": [["Sr", "4a", 0, 0, 0], ["Sr", "4c", 0, 0.4555, 0.25], ["Sr", "8f", 0, 0.2738, 0.6272], ["P", "4c", 0, 0.1149, 0.25], ["S", "8f", 0, 0.3662, 0.0576]], "relaxed_in": "r²SCAN+rVV10", "starting_structure": "a calculated one from the Alexandria database"}, "ground_state": {"method": "r²SCAN+rVV10", "program": "our DFT code", "energy_above_hull_meV_per_atom": 80, "magnetic_order": "antiferromagnetic"}, "notes_on_the_results": {"notes": ["The remaining notes are on the crystal's structure and ground state.", "Each spin is spread over several atoms or lies between them. The spin density's absolute value adds up to 0.90 μB per formula unit, and the moments within atomic spheres, without their signs, to 0.17. The state that counts as parallel spins has a net moment of 1.00 μB per formula unit."]}, "run_times": {"this_property": ["Our DFT code, r²SCAN+rVV10 single point with density of states, 2 runs (28 atoms, 63 k-points, 208-point k-mesh for the density of states, spin-polarised): 2.0 to 3.8 min each on 16 vCPUs (Intel Xeon).", "Of these, the runs added for the analysis of the shells (methods run: r²SCAN+rVV10) used 33 vCPU-minutes.", "A calculation may also rest on runs that weren't added for it."]}}